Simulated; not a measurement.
{"series": "A molecule parts over two of the surface's atoms (the etchant: HX; the proton's relay: none; the surface: bare InAs(110); the earlier steps: 1 × HX on one As; the atoms to which its halves are drawn: In and AsH)", "what_changes": "the halogen X", "about": "These values are gathered from the members' own records, and the series may have further members that aren't given here. A pair of members is compared in the methods that have both. The methods disagree on it if two put it in opposite orders, each by more than any stated margin, and it's otherwise too close to tell if one is within that margin. Signs are counted likewise. A percentage is null where the mean size is within the margin. Agreement between methods doesn't show that they're right.", "quantities": [{"quantity": "the adsorption energy, in eV", "methods_and_checks": ["Plane-wave PAW DFT on slabs in VASP 6.6.1, with no zero-point terms. A learned potential proposed the structures, r²SCAN+rVV10 converged them, and any other method is a single point on those. This sort of step hasn't been checked against measurements. Where 17 saddles from the same search were set against experiments, mostly for small molecules on silicon and metals, r²SCAN+rVV10's energy from the gas was off by 0.38 eV on average (70% of their mean size), and too low in 16. These checks, and any counts of repeated searches, are from calculations in our DFT code, another code. The quickest 26 of 28 steps that were searched afresh in both codes had the same sort of outcome, though in one a search found only a part of the path. Their r²SCAN+rVV10 barriers and other energies differed by a mean 0.018 eV (under 2%), and by at most 0.05 eV but for two reaction energies (0.13 and 0.28 eV), whose searches probably found different products. The other 2 weren't compared. RPBE has no dispersion term, so can put a state that dispersion binds, as it does a large adsorbed molecule, far too high. The methods' agreement is therefore also counted without it."], "members": [{"member": "F", "note": "Its own record lists a doubt. Its path starts after some of the surface's atoms have changed their bonds, whose barrier wasn't calculated.", "r²SCAN+rVV10": -1.2, "HSE06-D3(BJ)": -1.08, "rev-vdW-DF2": -1.05, "RPBE": -0.67}, {"member": "Br", "note": "Its own record lists a doubt.", "r²SCAN+rVV10": -0.8, "HSE06-D3(BJ)": -0.83, "rev-vdW-DF2": -0.75, "RPBE": -0.23}], "agreement": {"margin": 0.03, "all methods but RPBE": {"on_each_member's_sign": {"agree": 2, "disagree": 0}, "on_each_pair's_order": {"agree": 1, "disagree": 0}}, "all methods": {"on_each_member's_sign": {"agree": 2, "disagree": 0}, "on_each_pair's_order": {"agree": 1, "disagree": 0}}, "HSE06-D3(BJ) against r²SCAN+rVV10": {"on_each_member's_sign": {"agree": 2, "disagree": 0}, "on_each_pair's_order": {"agree": 1, "disagree": 0}, "mean_difference": 0.045, "mean_absolute_difference_as_percent_of_the_mean_size": 7.5, "mean_absolute_difference_in_changes_between_members_as_percent_of_their_mean_size": 37.5}, "rev-vdW-DF2 against r²SCAN+rVV10": {"on_each_member's_sign": {"agree": 2, "disagree": 0}, "on_each_pair's_order": {"agree": 1, "disagree": 0}, "mean_difference": 0.1, "mean_absolute_difference_as_percent_of_the_mean_size": 10.0, "mean_absolute_difference_in_changes_between_members_as_percent_of_their_mean_size": 25.0}, "RPBE against r²SCAN+rVV10": {"on_each_member's_sign": {"agree": 2, "disagree": 0}, "on_each_pair's_order": {"agree": 1, "disagree": 0}, "mean_difference": 0.55, "mean_absolute_difference_as_percent_of_the_mean_size": 55.0, "mean_absolute_difference_in_changes_between_members_as_percent_of_their_mean_size": 10.0}}}, {"quantity": "the reaction energy, in eV", "methods_and_checks": ["Plane-wave PAW DFT on slabs in VASP 6.6.1, with no zero-point terms. A learned potential proposed the structures, r²SCAN+rVV10 converged them, and any other method is a single point on those. This sort of step hasn't been checked against measurements. Where 17 saddles from the same search were set against experiments, mostly for small molecules on silicon and metals, r²SCAN+rVV10's energy from the gas was off by 0.38 eV on average (70% of their mean size), and too low in 16. These checks, and any counts of repeated searches, are from calculations in our DFT code, another code. The quickest 26 of 28 steps that were searched afresh in both codes had the same sort of outcome, though in one a search found only a part of the path. Their r²SCAN+rVV10 barriers and other energies differed by a mean 0.018 eV (under 2%), and by at most 0.05 eV but for two reaction energies (0.13 and 0.28 eV), whose searches probably found different products. The other 2 weren't compared. RPBE has no dispersion term, so can put a state that dispersion binds, as it does a large adsorbed molecule, far too high. The methods' agreement is therefore also counted without it."], "members": [{"member": "F", "note": "Its own record lists a doubt. Its path starts after some of the surface's atoms have changed their bonds, whose barrier wasn't calculated. Its path ends as F (on 1 In) + *AsH–H. It's to the lowest product found, which is at another bond or site than the path. The path's own is -0.06 eV in r²SCAN+rVV10. The lowest product also has In40–F61 formed, and In40–As55 parted, which its energy includes. ", "r²SCAN+rVV10": -1.19, "HSE06-D3(BJ)": -0.75, "rev-vdW-DF2": -0.91, "RPBE": -0.44}, {"member": "Br", "note": "Its own record lists a doubt. It ends as Br (on 1 In) + *AsH–H. It's to the lowest product found. The first search's product gives -0.64 eV in r²SCAN+rVV10. The lowest product also has In40–As55 and In49–As55 parted, which its energy includes. The lowest product found is Br (on 3 In) + *AsH–H. ", "r²SCAN+rVV10": -0.99, "HSE06-D3(BJ)": -0.95, "rev-vdW-DF2": -0.99, "RPBE": -0.59}], "agreement": {"margin": 0.03, "all methods but RPBE": {"on_each_member's_sign": {"agree": 2, "disagree": 0}, "on_each_pair's_order": {"agree": 0, "disagree": 1}}, "all methods": {"on_each_member's_sign": {"agree": 2, "disagree": 0}, "on_each_pair's_order": {"agree": 0, "disagree": 1}}, "HSE06-D3(BJ) against r²SCAN+rVV10": {"on_each_member's_sign": {"agree": 2, "disagree": 0}, "on_each_pair's_order": {"agree": 0, "disagree": 1}, "mean_difference": 0.24, "mean_absolute_difference_as_percent_of_the_mean_size": 22.0, "mean_absolute_difference_in_changes_between_members_as_percent_of_their_mean_size": 200.0}, "rev-vdW-DF2 against r²SCAN+rVV10": {"on_each_member's_sign": {"agree": 2, "disagree": 0}, "on_each_pair's_order": {"agree": 0, "disagree": 1}, "mean_difference": 0.14, "mean_absolute_difference_as_percent_of_the_mean_size": 12.8, "mean_absolute_difference_in_changes_between_members_as_percent_of_their_mean_size": 140.0}, "RPBE against r²SCAN+rVV10": {"on_each_member's_sign": {"agree": 2, "disagree": 0}, "on_each_pair's_order": {"agree": 0, "disagree": 1}, "mean_difference": 0.575, "mean_absolute_difference_as_percent_of_the_mean_size": 52.8, "mean_absolute_difference_in_changes_between_members_as_percent_of_their_mean_size": 175.0}}}]}